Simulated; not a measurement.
{"formula": "InGaBi", "space_group": "I4mm", "property": "relaxed structure and formation energy", "method": {"name": "r²SCAN+rVV10", "program": "dft"}, "notes": ["The values with spin–orbit coupling rest on a further run, with no atom moved. All the others leave it out.", "The hull is built from a list of measured and predicted phases of these elements, in the same method. Most of those were relaxed by a learned potential and then loosely by DFT, which in a few left the potential's cell as it was.", "Without spin–orbit coupling, which lowers free atoms of Tl, Pb, Bi and Po, the cohesive energy is too high.", "The states at the Fermi level are averaged over about 0.1 eV.", "The formation energy is relative to fcc In, α-Ga and rhombohedral Bi.", "Our list of phases has no other structure of this formula, so none was compared."], "structure": {"cell": {"a": 3.439, "c": 12.85}, "sites": [["In", "2a", 0, 0, 0], ["Ga", "2a", 0, 0, 0.354], ["Bi", "2a", 0, 0, 0.6917]], "relaxed_in": "r²SCAN+rVV10", "before_relaxation": {"source": "a calculated one from the Alexandria database", "space_group": "I4mm", "cell": {"a": 3.403, "c": 13.89}, "sites": [["In", "2a", 0, 0, 0], ["Ga", "2a", 0, 0, 0.3497], ["Bi", "2a", 0, 0, 0.6886]]}}, "values": {"formation_energy_eV_per_atom": 0.134, "energy_above_hull_meV_per_atom": 160, "cohesive_energy_eV_per_atom": 2.61, "band_gap_eV": 0.0, "states_at_fermi_level_per_eV_per_atom": 0.48, "unenhanced_sommerfeld_coefficient_mJ_per_K2_per_mol_of_atoms": 1.14, "density_g_per_cm3": 8.6, "volume_Å3_per_atom": 25.33, "magnetic_order": "none", "formation_energy_with_spin_orbit_eV_per_atom": 0.141, "band_gap_with_spin_orbit_eV": 0.0, "states_at_fermi_level_with_spin_orbit_per_eV_per_atom": 0.49, "dimensions_of_bonding": 3, "is_polar": true, "nearest_neighbours_Å": {"In–Ga": 3.07, "Ga–Bi": 3.2}, "neighbours": {"In": "4 Ga at 3.07 Å, 4 In at 3.44 Å and 4 Bi at 3.46 Å", "Ga": "4 In at 3.07 Å and 4 Bi at 3.20 Å", "Bi": "4 Ga at 3.20 Å, 4 Bi at 3.44 Å and 4 In at 3.46 Å"}, "shortest_distances_of_other_pairs_Å": {"Ga–Ga": 3.44}, "lowest_mixture_of_other_formulas": [{"formula": "InBi", "space_group": "F-43m", "share_of_atoms": 0.667, "formation_energy_eV_per_atom": -0.04, "structure_is_from": "the Materials Project"}, {"formula": "Ga", "share_of_atoms": 0.333}], "energy_above_that_mixture_meV_per_atom": 160}, "notes_on_the_results": {"notes": ["DFT reaches this structure both by itself and after a learned potential has taken the relaxation's first steps. No distortion of lower symmetry was looked for, except any that an order of spins or orbitals brings, so the crystal may be unstable against one.", "The InBi in the mixture lies 13 meV per atom below a measured form, which is in space group P4/nmm (COD 9008957).", "No lower state came from starting with parallel or opposed spins."], "on_the_method": {"known_error": "On compounds with a large volume per atom in our tests, it missed measured formation enthalpies by 0.06 eV per atom and volumes by 1.7% on average. Its competing phases and elements may have used any of our builds. Put on one zero, their energies agreed within 0.13 meV per atom in nine of ten, but about one magnetic run in fifty ended in another state."}}, "run_times": {"relaxation_and_ground_state": ["The learned potential PET-MAD, first guess at the structure, which DFT may not use (3 atoms): 16 s on 4 vCPUs (AMD EPYC).", "r²SCAN+rVV10 single point, 9 runs: from 6 s (3 atoms, 392 k-points, light settings) to 25 s (3 atoms, 400 k-points, spin-polarised, light settings) on 4 vCPUs (Intel Xeon), summing to 1.9 min.", "r²SCAN+rVV10 single point (6 atoms, 288 k-points, spin-polarised, light settings): 8 s on 16 vCPUs (Intel Xeon).", "r²SCAN+rVV10 relaxation, 3 runs (3 atoms): from 13 s (243 k-points, 6 steps) to 22 s (512 k-points, 7 steps) on 4 vCPUs (Intel Xeon), summing to 54 s.", "r²SCAN+rVV10 relaxation (3 atoms, 3,087 k-points, 7 steps): 19 s on 16 vCPUs (Intel Xeon).", "r²SCAN+rVV10 single point with band energies (3 atoms, 576 k-points, bands at 255 k-points): 14 s on 4 vCPUs (Intel Xeon).", "r²SCAN+rVV10 single point with density of states (3 atoms, 1,728 k-points): 21 s on 4 vCPUs (Intel Xeon).", "r²SCAN+rVV10+SOC single point with density of states (3 atoms, 1,728 k-points): 13 s on 16 vCPUs (Intel Xeon).", "Together these used 25 vCPU-minutes."]}}